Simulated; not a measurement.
{"formula": "SiTe", "space_group": "Cmc2_1", "property": "large polarons", "method": {"name": "r²SCAN+rVV10, by Fröhlich's model and Feynman's solution of it, from the band masses, the Born charges and the vibrations at Γ, with the response to a field in r²SCAN", "program": "dft", "known_error": "In our tests on six simple semiconductors and halides, the electrons' coupling lay within 20% of the value that follows from measurements in five (listed by Devreese, arXiv:cond-mat/0004497) and was half of it in CuCl (whose measured phonon we took from memory), and holes, edges of d or f bands and compounds of Pb, Bi or Po weren't tested."}, "notes": ["Spin–orbit coupling is left out. Where an edge is made of the levels of Te, other than s levels, it can change that carrier's mass severalfold, and the other values change with the mass.", "Masses are in electron masses, at the polar phonons' energy from each band edge, and α is the Fröhlich coupling. The model leaves out short-range forces, which can trap a carrier whatever its α.", "Here k is in the reciprocal vectors of the cell that is given.", "The remaining notes are on the crystal's structure and ground state.", "Without spin–orbit coupling, a narrow gap in r²SCAN+rVV10 of a compound of Sb, Te, Hg or Tl can be too wide as well as too narrow."], "caution": "Some of these results are doubtful; see the notes after them.", "values": {"electron_frohlich_coupling": 0.238, "electron_polaron_binding_meV": 3.9, "electron_polaron_mass_m_e": 0.24, "hole_frohlich_coupling": null, "hole_polaron_binding_meV": null, "hole_polaron_mass_m_e": null, "mean_longitudinal_polar_phonon_meV": 15}, "structure": {"cell": {"a": 3.839, "b": 14.69, "c": 4.066}, "sites": [["Si", "4a", 0, 0.0414, 0], ["Te", "4a", 0, 0.3496, 0.3936]], "relaxed_in": "r²SCAN+rVV10", "starting_structure": "a calculated one from the Alexandria database"}, "ground_state": {"method": "r²SCAN+rVV10", "program": "dft", "energy_above_hull_meV_per_atom": 58, "magnetic_order": "none"}, "notes_on_the_results": {"notes": ["ε∞ is 10.68 and ε₀ is 13.0, and 1/ε∞ − 1/ε₀, as a mean over directions, is 0.0158. The longitudinal polar modes that screen most lie between 9 and 40 meV. One mean stands for them only roughly.", "Electrons, at the zone-boundary point k = (0.5, 0.5, 0): the conductivity mass is 0.23, and α uses ⟨√m⟩² = 0.27. Summed over the polar modes, α is 0.24, and with a mean phonon of 16 meV the length √(ħ/2mω) is 29.4 Å. The polaron is bound by 3.9 meV, and its mass is 0.24. With the band's anisotropy, the coupling is taken to add to the polaron's mass as α = 0.31 would in a round band. By direction and band, the masses run from about 0.15 to 1.2 or more, so one mass stands for them only roughly.", "Holes, at a point near k = (0, 0.78, 0.1): the conductivity mass is 0.44, and α uses ⟨√m⟩² = 0.67. Summed over the polar modes, α is 0.35, and with a mean phonon of 17 meV the length √(ħ/2mω) is 18.1 Å. The polaron is bound by 6.0 meV, and its mass is 0.49. With the band's anisotropy, the coupling is taken to add to the polaron's mass as α = 0.60 would in a round band. By direction and band, the masses run from about 0.18 to 3.1 or more, so one mass stands for them only roughly. None of these numbers for the holes counts as a value, since in r²SCAN+rVV10 another valley at a point near k = (0.14, 1, 0.09), or a flat stretch of the band, lies within 0.05 eV of their edge, and the model leaves that out.", "With so narrow a calculated gap, ε∞ and a light band's mass can be far off, and the polarons' values with them.", "The remaining notes are on the crystal's structure and ground state.", "The crystal's relaxation began in space group P2_1 with 4 atoms in the primitive cell, and ended within 0.03 Å of the higher symmetry of space group Cmc2_1."]}, "run_times": {"this_property": ["r²SCAN+rVV10 finite-difference Γ-point phonons with their ground state (4 atoms, 336 k-points): 24 s on 16 vCPUs (AMD EPYC).", "r²SCAN DFPT permittivity and Born charges with their ground state (4 atoms, 336 k-points, further k-points of its own for the field's response): 28 s on 16 vCPUs (AMD EPYC).", "r²SCAN+rVV10 single point with band energies, 5 runs (4 atoms, 216 k-points): from 7 s (bands at 25 k-points) to 13 s (bands at 197 k-points) on 4 vCPUs (AMD EPYC), summing to 50 s.", "Together these used 17 vCPU-minutes."]}}